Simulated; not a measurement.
{"material": "amorphous Mg₀.₆Al₀.₄O₁.₂ on 4H-SiC", "family": "amorphous insulators on GaN and silicon carbide", "design": {"channel": "4H-SiC", "host": "Mg", "guest": "Al", "share": 0.4, "nitrogen": 0}, "what": "one periodic stack of partly crystallised Mg₀.₆Al₀.₄O₁.₂ and 4H-SiC(0001), with two interfaces", "formula": "Al22Mg33C120H24O78Si120", "method": "Quenched from the melt with the learned potential PET-MAD, and partly relaxed in r²SCAN with the channel's inner planes held. The barriers use this stack's line-up, HSE06 edges for the channel, and dielectric-dependent PBE0 edges for the vibrating glass. The channel is two mirrored halves, whose backs are capped with hydrogen and face each other across a gap.", "check_against_measurements": {"summary": "Barriers for holes were compared with 18 photoemission values from three groups, mostly of simple oxides on GaN. A change of insulator within one group's values was 0.63 eV off, against 1.03 eV for predicting no change, but among the metal oxides alone it was hardly better than predicting no change. Barriers for electrons failed the same check (1.6 eV off, no better than no change), and oxynitrides, the interface's own dipole and the other properties are unchecked.", "properties": {"barrier for holes": {"bar": "missed, with an error in a change of 0.63 eV, where 0.5 was allowed and predicting no change gives 1.03", "least_change_taken_as_resolved": "0.65 eV"}}, "failed": {"barrier for electrons": "an error in a change of 1.63 eV, against a bar of 0.50 and 1.60 for predicting no change"}}, "known_limit": "Against 12 measured cases on GaN and SiC, ten of this method's conduction edges were within about 0.8 eV, as often high as low. MgO's was about 3 eV too low, and that of an oxide of Al and Ti 1.5 eV too high. So a change in the barrier for electrons between insulators was no better than predicting none.", "caveats": ["By our own rule, a cell is partly crystallised if its cations' strongest Bragg peak is over half a perfect crystal's. Glassy ones have 0.15 to 0.4 of it, and some lie between.", "The hybrid's gaps of these glasses can miss those of real films by about 2 eV either way. Silica's is 9.9 eV against a measured 8.9 (Afanas'ev and Stesmans, 2000), and MgO's barriers on GaN are 2.3 eV for holes and 0.1 for electrons, against a measured 1.2 and 2.8 (Supardan and colleagues, 2019)."], "why_null": "On GaN, this method put the conduction edge about 3 eV too low for MgO, and 1.5 eV too high for an oxide of Al and Ti, so it gives no barrier for electrons for insulators like those.", "quench_ps": 13.8, "partly_crystallised": true, "strongest_bragg_peak_of_the_cations": 0.539, "barriers_ev": {"electrons": null, "holes": 2.488}, "r2scan_gap_at_one_k_point_ev": 2.609, "largest_force_left_ev_angstrom": 0.114, "structure_from_learned_potential": {"lattice_angstrom": [[9.228, 5.328, 0.0], [-9.228, 5.328, 0.0], [0.0, 0.0, 45.144]], "sites_fractional": [["Si", 0.9973, 0.5002, 0.6058], ["Si", 0.1655, 0.8326, 0.6081], ["Si", 0.9938, 0.9976, 0.6075], ["Si", 0.1619, 0.3338, 0.6074], ["Si", 0.3325, 0.6679, 0.607], ["Si", 0.3291, 0.1674, 0.6073], ["Si", 0.4962, 0.5022, 0.607], ["Si", 0.6619, 0.8311, 0.6062], ["Si", 0.4996, 0.0007, 0.607], ["Si", 0.6631, 0.3339, 0.6052], ["Si", 0.8298, 0.6684, 0.6078], ["Si", 0.8287, 0.1667, 0.6052], ["C", 0.1654, 0.6671, 0.5936], ["C", 0.3317, 0.0002, 0.5941], ["C", 0.1615, 0.1657, 0.5938], ["C", 0.3295, 0.5, 0.5933], ["C", 0.4976, 0.834, 0.5929], ["C", 0.4962, 0.3345, 0.5933], ["C", 0.6642, 0.6665, 0.5929], ["C", 0.8292, 0.999, 0.5932], ["C", 0.6631, 0.1668, 0.5923], ["C", 0.8311, 0.5023, 0.5931], ["C", 0.9987, 0.8331, 0.5941], ["C", 0.9967, 0.3331, 0.5926], ["Si", 0.1666, 0.6669, 0.5513], ["Si", 0.3329, 0.9999, 0.5516], ["Si", 0.1657, 0.1664, 0.5515], ["Si", 0.3326, 0.5, 0.5513], ["Si", 0.4995, 0.8334, 0.5511], ["Si", 0.4991, 0.3336, 0.5512], ["Si", 0.6663, 0.6665, 0.5511], ["Si", 0.8328, 0.9997, 0.5511], ["Si", 0.6658, 0.1664, 0.5507], ["Si", 0.833, 0.5008, 0.5511], ["Si", 1.0, 0.8333, 0.5516], ["Si", 0.9997, 0.3333, 0.5509], ["C", 0.1667, 0.5, 0.5374], ["C", 0.3333, 0.8333, 0.5374], ["C", 0.1667, 1.0, 0.5374], ["C", 0.3333, 0.3333, 0.5374], ["C", 0.5, 0.6667, 0.5374], ["C", 0.5, 0.1667, 0.5374], ["C", 0.6667, 0.5, 0.5374], ["C", 0.8333, 0.8333, 0.5374], ["C", 0.6667, 1.0, 0.5374], ["C", 0.8333, 0.3333, 0.5374], ["C", 0.0, 0.6667, 0.5374], ["C", 0.0, 0.1667, 0.5374], ["Si", 0.1667, 0.5, 0.4955], ["Si", 0.3333, 0.8333, 0.4955], ["Si", 0.1667, 1.0, 0.4955], ["Si", 0.3333, 0.3333, 0.4955], ["Si", 0.5, 0.6667, 0.4955], ["Si", 0.5, 0.1667, 0.4955], ["Si", 0.6667, 0.5, 0.4955], ["Si", 0.8333, 0.8333, 0.4955], ["Si", 0.6667, 1.0, 0.4955], ["Si", 0.8333, 0.3333, 0.4955], ["Si", 0.0, 0.6667, 0.4955], ["Si", 0.0, 0.1667, 0.4955], ["C", 0.1667, 0.6667, 0.4815], ["C", 0.3333, 0.0, 0.4815], ["C", 0.1667, 0.1667, 0.4815], ["C", 0.3333, 0.5, 0.4815], ["C", 0.5, 0.8333, 0.4815], ["C", 0.5, 0.3333, 0.4815], ["C", 0.6667, 0.6667, 0.4815], ["C", 0.8333, 0.0, 0.4815], ["C", 0.6667, 0.1667, 0.4815], ["C", 0.8333, 0.5, 0.4815], ["C", 0.0, 0.8333, 0.4815], ["C", 0.0, 0.3333, 0.4815], ["Si", 0.1667, 0.6667, 0.4397], ["Si", 0.3333, 0.0, 0.4397], ["Si", 0.1667, 0.1667, 0.4397], ["Si", 0.3333, 0.5, 0.4397], ["Si", 0.5, 0.8333, 0.4397], ["Si", 0.5, 0.3333, 0.4397], ["Si", 0.6667, 0.6667, 0.4397], ["Si", 0.8333, 0.0, 0.4397], ["Si", 0.6667, 0.1667, 0.4397], ["Si", 0.8333, 0.5, 0.4397], ["Si", 0.0, 0.8333, 0.4397], ["Si", 0.0, 0.3333, 0.4397], ["C", 1.0, 0.5, 0.4259], ["C", 0.1667, 0.8333, 0.4259], ["C", 0.0, 0.0, 0.4259], ["C", 0.1667, 0.3333, 0.4259], ["C", 0.3333, 0.6667, 0.4259], ["C", 0.3333, 0.1667, 0.4259], ["C", 0.5, 0.5, 0.4259], ["C", 0.6667, 0.8333, 0.4259], ["C", 0.5, 1.0, 0.4259], ["C", 0.6667, 0.3333, 0.4259], ["C", 0.8333, 0.6667, 0.4259], ["C", 0.8333, 0.1667, 0.4259], ["Si", 1.0, 0.5, 0.3839], ["Si", 0.1667, 0.8333, 0.3839], ["Si", 0.0, 0.0, 0.3839], ["Si", 0.1667, 0.3333, 0.3839], ["Si", 0.3333, 0.6667, 0.3839], ["Si", 0.3333, 0.1667, 0.3839], ["Si", 0.5, 0.5, 0.3839], ["Si", 0.6667, 0.8333, 0.3839], ["Si", 0.5, 1.0, 0.3839], ["Si", 0.6667, 0.3333, 0.3839], ["Si", 0.8333, 0.6667, 0.3839], ["Si", 0.8333, 0.1667, 0.3839], ["C", 0.1667, 0.6667, 0.37], ["C", 0.3333, 0.0, 0.37], ["C", 0.1667, 0.1667, 0.37], ["C", 0.3333, 0.5, 0.37], ["C", 0.5, 0.8333, 0.37], ["C", 0.5, 0.3333, 0.37], ["C", 0.6667, 0.6667, 0.37], ["C", 0.8333, 0.0, 0.37], ["C", 0.6667, 0.1667, 0.37], ["C", 0.8333, 0.5, 0.37], ["C", 0.0, 0.8333, 0.37], ["C", 0.0, 0.3333, 0.37], ["H", 0.1667, 0.6667, 0.3463], ["H", 0.3333, 0.0, 0.3463], ["H", 0.1667, 0.1667, 0.3463], ["H", 0.3333, 0.5, 0.3463], ["H", 0.5, 0.8333, 0.3463], ["H", 0.5, 0.3333, 0.3463], ["H", 0.6667, 0.6667, 0.3463], ["H", 0.8333, 0.0, 0.3463], ["H", 0.6667, 0.1667, 0.3463], ["H", 0.8333, 0.5, 0.3463], ["H", 0.0, 0.8333, 0.3463], ["H", 0.0, 0.3333, 0.3463], ["Si", 0.0026, 0.5088, 0.9989], ["Si", 0.1715, 0.8406, 0.0004], ["Si", 0.002, 0.0072, 0.0013], ["Si", 0.1702, 0.342, 0.9976], ["Si", 0.3349, 0.6713, 0.0003], ["Si", 0.3368, 0.1727, 1.0], ["Si", 0.5044, 0.5115, 0.0005], ["Si", 0.6716, 0.8426, 0.0004], ["Si", 0.5062, 0.0092, 0.9987], ["Si", 0.6697, 0.3417, 0.9997], ["Si", 0.8367, 0.6713, 0.9994], ["Si", 0.8378, 0.1721, 0.0], ["C", 0.1685, 0.6715, 0.0138], ["C", 0.3387, 0.0068, 0.0138], ["C", 0.1699, 0.1743, 0.0134], ["C", 0.3353, 0.505, 0.0138], ["C", 0.5026, 0.8395, 0.0134], ["C", 0.5032, 0.3413, 0.0134], ["C", 0.6719, 0.6752, 0.0138], ["C", 0.8359, 0.0068, 0.0146], ["C", 0.6716, 0.1747, 0.0132], ["C", 0.8361, 0.5054, 0.0137], ["C", 0.0023, 0.8386, 0.0137], ["C", 0.003, 0.3404, 0.0125], ["Si", 0.1668, 0.6672, 0.0557], ["Si", 0.3344, 0.0011, 0.0556], ["Si", 0.1674, 0.1684, 0.0555], ["Si", 0.3333, 0.5003, 0.0557], ["Si", 0.5002, 0.8344, 0.0556], ["Si", 0.5004, 0.3345, 0.0556], ["Si", 0.6676, 0.6682, 0.0558], ["Si", 0.8335, 0.0011, 0.0563], ["Si", 0.6674, 0.168, 0.0555], ["Si", 0.8339, 0.5007, 0.0557], ["Si", 0.0002, 0.834, 0.0557], ["Si", 0.0007, 0.3347, 0.0552], ["C", 0.1667, 0.5, 0.0696], ["C", 0.3333, 0.8333, 0.0696], ["C", 0.1667, 1.0, 0.0696], ["C", 0.3333, 0.3333, 0.0696], ["C", 0.5, 0.6667, 0.0696], ["C", 0.5, 0.1667, 0.0696], ["C", 0.6667, 0.5, 0.0696], ["C", 0.8333, 0.8333, 0.0696], ["C", 0.6667, 1.0, 0.0696], ["C", 0.8333, 0.3333, 0.0696], ["C", 0.0, 0.6667, 0.0696], ["C", 0.0, 0.1667, 0.0696], ["Si", 0.1667, 0.5, 0.1115], ["Si", 0.3333, 0.8333, 0.1115], ["Si", 0.1667, 1.0, 0.1115], ["Si", 0.3333, 0.3333, 0.1115], ["Si", 0.5, 0.6667, 0.1115], ["Si", 0.5, 0.1667, 0.1115], ["Si", 0.6667, 0.5, 0.1115], ["Si", 0.8333, 0.8333, 0.1115], ["Si", 0.6667, 1.0, 0.1115], ["Si", 0.8333, 0.3333, 0.1115], ["Si", 0.0, 0.6667, 0.1115], ["Si", 0.0, 0.1667, 0.1115], ["C", 0.1667, 0.6667, 0.1255], ["C", 0.3333, 0.0, 0.1255], ["C", 0.1667, 0.1667, 0.1255], ["C", 0.3333, 0.5, 0.1255], ["C", 0.5, 0.8333, 0.1255], ["C", 0.5, 0.3333, 0.1255], ["C", 0.6667, 0.6667, 0.1255], ["C", 0.8333, 0.0, 0.1255], ["C", 0.6667, 0.1667, 0.1255], ["C", 0.8333, 0.5, 0.1255], ["C", 0.0, 0.8333, 0.1255], ["C", 0.0, 0.3333, 0.1255], ["Si", 0.1667, 0.6667, 0.1673], ["Si", 0.3333, 0.0, 0.1673], ["Si", 0.1667, 0.1667, 0.1673], ["Si", 0.3333, 0.5, 0.1673], ["Si", 0.5, 0.8333, 0.1673], ["Si", 0.5, 0.3333, 0.1673], ["Si", 0.6667, 0.6667, 0.1673], ["Si", 0.8333, 0.0, 0.1673], ["Si", 0.6667, 0.1667, 0.1673], ["Si", 0.8333, 0.5, 0.1673], ["Si", 0.0, 0.8333, 0.1673], ["Si", 0.0, 0.3333, 0.1673], ["C", 1.0, 0.5, 0.1811], ["C", 0.1667, 0.8333, 0.1811], ["C", 0.0, 0.0, 0.1811], ["C", 0.1667, 0.3333, 0.1811], ["C", 0.3333, 0.6667, 0.1811], ["C", 0.3333, 0.1667, 0.1811], ["C", 0.5, 0.5, 0.1811], ["C", 0.6667, 0.8333, 0.1811], ["C", 0.5, 1.0, 0.1811], ["C", 0.6667, 0.3333, 0.1811], ["C", 0.8333, 0.6667, 0.1811], ["C", 0.8333, 0.1667, 0.1811], ["Si", 1.0, 0.5, 0.2231], ["Si", 0.1667, 0.8333, 0.2231], ["Si", 0.0, 0.0, 0.2231], ["Si", 0.1667, 0.3333, 0.2231], ["Si", 0.3333, 0.6667, 0.2231], ["Si", 0.3333, 0.1667, 0.2231], ["Si", 0.5, 0.5, 0.2231], ["Si", 0.6667, 0.8333, 0.2231], ["Si", 0.5, 1.0, 0.2231], ["Si", 0.6667, 0.3333, 0.2231], ["Si", 0.8333, 0.6667, 0.2231], ["Si", 0.8333, 0.1667, 0.2231], ["C", 0.1667, 0.6667, 0.2371], ["C", 0.3333, 0.0, 0.2371], ["C", 0.1667, 0.1667, 0.2371], ["C", 0.3333, 0.5, 0.2371], ["C", 0.5, 0.8333, 0.2371], ["C", 0.5, 0.3333, 0.2371], ["C", 0.6667, 0.6667, 0.2371], ["C", 0.8333, 0.0, 0.2371], ["C", 0.6667, 0.1667, 0.2371], ["C", 0.8333, 0.5, 0.2371], ["C", 0.0, 0.8333, 0.2371], ["C", 0.0, 0.3333, 0.2371], ["H", 0.1667, 0.6667, 0.2608], ["H", 0.3333, 0.0, 0.2608], ["H", 0.1667, 0.1667, 0.2608], ["H", 0.3333, 0.5, 0.2608], ["H", 0.5, 0.8333, 0.2608], ["H", 0.5, 0.3333, 0.2608], ["H", 0.6667, 0.6667, 0.2608], ["H", 0.8333, 0.0, 0.2608], ["H", 0.6667, 0.1667, 0.2608], ["H", 0.8333, 0.5, 0.2608], ["H", 0.0, 0.8333, 0.2608], ["H", 0.0, 0.3333, 0.2608], ["Mg", 0.9869, 0.5489, 0.7608], ["Al", 0.4788, 0.9758, 0.89], ["O", 0.6469, 0.675, 0.6889], ["O", 0.6549, 0.1009, 0.9018], ["O", 0.9491, 0.1773, 0.9099], ["O", 0.494, 0.6625, 0.7438], ["O", 0.4951, 0.8395, 0.6877], ["O", 0.1584, 0.1754, 0.8579], ["O", 0.8826, 0.5485, 0.7994], ["O", 0.5121, 0.8547, 0.8676], ["O", 0.1522, 0.5223, 0.7545], ["O", 0.364, 0.8353, 0.9134], ["O", 0.6827, 0.6296, 0.7881], ["Mg", 0.317, 0.3322, 0.6699], ["Mg", 0.4942, 0.35, 0.9461], ["O", 0.9686, 0.8855, 0.8048], ["O", 0.6677, 0.3464, 0.9626], ["Mg", 0.0254, 0.3686, 0.9334], ["Mg", 0.1888, 0.7074, 0.9389], ["Mg", 0.9954, 0.6639, 0.6745], ["Mg", 0.6957, 0.198, 0.9414], ["O", 0.1545, 0.3358, 0.6437], ["Al", 0.8112, 0.3295, 0.7124], ["O", 0.751, 0.9471, 0.8069], ["Al", 0.494, 0.5863, 0.7801], ["O", 0.7933, 0.9821, 0.6865], ["O", 0.5092, 0.0027, 0.6439], ["Mg", 0.311, 0.337, 0.8353], ["O", 0.1716, 0.3592, 0.9616], ["O", 0.1689, 0.8278, 0.6449], ["Al", 0.8741, 0.7114, 0.7893], ["O", 0.4292, 0.1269, 0.7533], ["Al", 0.3657, 0.675, 0.8859], ["Mg", 0.9813, 0.1634, 0.6699], ["Mg", 0.2931, 0.5811, 0.827], ["Mg", 0.1559, 0.4966, 0.6709], ["Al", 0.1346, 0.3958, 0.7821], ["O", 0.8461, 0.3827, 0.9164], ["O", 0.4822, 0.3367, 0.6936], ["Mg", 0.6592, 0.4986, 0.67], ["O", 0.0682, 0.4497, 0.814], ["O", 0.0018, 0.5224, 0.9619], ["O", 0.8149, 0.2955, 0.8538], ["Al", 0.8659, 0.5453, 0.9362], ["O", 0.5907, 0.268, 0.7949], ["O", 0.5128, 0.686, 0.912], ["O", 0.3457, 0.524, 0.6913], ["Al", 0.8222, 0.1681, 0.8801], ["O", 0.8289, 0.8887, 0.9156], ["O", 0.3392, 0.1733, 0.9637], ["Mg", 0.6599, 0.865, 0.7282], ["O", 0.4187, 0.3913, 0.9104], ["O", 0.9776, 0.9869, 0.6441], ["Mg", 0.0575, 0.1374, 0.7313], ["O", 0.9571, 0.3278, 0.6905], ["Al", 0.0101, 0.0469, 0.8847], ["O", 0.6684, 0.3323, 0.6418], ["Al", 0.6511, 0.0072, 0.671], ["O", 0.3186, 0.1745, 0.8121], ["O", 0.9891, 0.4914, 0.6424], ["Mg", 0.4991, 0.8353, 0.9446], ["O", 0.3344, 0.672, 0.9639], ["Mg", 0.6937, 0.448, 0.773], ["Mg", 0.6756, 0.8433, 0.8858], ["Al", 0.8791, 0.7057, 0.8828], ["O", 0.399, 0.0426, 0.8649], ["O", 0.3407, 0.6746, 0.6437], ["O", 0.8008, 0.3756, 0.7479], ["Mg", 0.3036, 0.6314, 0.725], ["Mg", 0.5026, 0.1954, 0.8346], ["O", 0.824, 0.6735, 0.6445], ["Al", 0.8779, 0.0338, 0.9409], ["O", 0.529, 0.0192, 0.9627], ["O", 0.9625, 0.826, 0.6918], ["O", 0.6781, 0.1793, 0.6885], ["O", 0.3269, 0.1711, 0.6434], ["Al", 0.977, 0.8581, 0.7315], ["O", 0.4932, 0.5108, 0.6435], ["Al", 0.5537, 0.1032, 0.7736], ["Mg", 0.7372, 0.3994, 0.881], ["Mg", 0.3198, 0.1146, 0.7195], ["O", 0.843, 0.1642, 0.9626], ["O", 0.8293, 0.6568, 0.963], ["O", 0.0462, 0.2186, 0.7691], ["Mg", 0.8166, 0.8625, 0.8366], ["O", 0.1976, 0.5474, 0.9096], ["Mg", 0.3808, 0.8758, 0.8393], ["Al", 0.5838, 0.8982, 0.7943], ["O", 0.6547, 0.8232, 0.6429], ["Al", 0.8295, 0.3365, 0.6607], ["O", 0.909, 0.5703, 0.8597], ["O", 0.9383, 0.7047, 0.7529], ["Al", 0.537, 0.5192, 0.8809], ["O", 0.8628, 0.9292, 0.7417], ["O", 0.8208, 0.1722, 0.642], ["O", 0.3884, 0.5324, 0.8612], ["Al", 0.9188, 0.4593, 0.8298], ["O", 0.8405, 0.0237, 0.8651], ["O", 0.9863, 0.8804, 0.8644], ["Mg", 0.1499, 0.9989, 0.6693], ["O", 0.3102, 0.4435, 0.7985], ["O", 0.1743, 0.8466, 0.9645], ["O", 0.9989, 0.0131, 0.9649], ["Al", 0.8118, 0.8281, 0.6704], ["Al", 0.4913, 0.6705, 0.668], ["O", 0.728, 0.5562, 0.9089], ["O", 0.1392, 0.0128, 0.7398], ["Al", 0.4157, 0.2434, 0.7792], ["Mg", 0.3426, 0.5056, 0.9366], ["O", 0.5109, 0.5246, 0.9639], ["Mg", 0.0802, 0.6052, 0.8834], ["O", 0.5329, 0.3599, 0.8616], ["O", 0.243, 0.6871, 0.8558], ["O", 0.4604, 0.7172, 0.8014], ["Mg", 0.9127, 0.0189, 0.7816], ["O", 0.0063, 0.6895, 0.9124], ["O", 0.682, 0.8559, 0.9636], ["O", 0.1489, 0.0679, 0.9091], ["O", 0.1867, 0.6791, 0.6923], ["O", 0.329, 0.9983, 0.6877], ["Mg", 0.3157, 0.206, 0.8881], ["Mg", 0.6913, 0.6971, 0.9389], ["Mg", 0.1644, 0.005, 0.9459], ["Mg", 0.1336, 0.0128, 0.8322], ["O", 0.8211, 0.4686, 0.6875], ["O", 0.4941, 0.9954, 0.8071], ["O", 0.6125, 0.9877, 0.7582], ["O", 0.1495, 0.1703, 0.692], ["Mg", 0.4944, 0.5034, 0.7194], ["Al", 0.324, 0.8385, 0.6733], ["O", 0.4806, 0.4106, 0.7603], ["Mg", 0.4957, 0.1775, 0.6695], ["O", 0.7044, 0.6902, 0.8657]]}, "structure_after_r2scan": {"lattice_angstrom": [[9.228, 5.328, 0.0], [-9.228, 5.328, 0.0], [0.0, 0.0, 45.144]], "sites_fractional": [["Si", 0.9968, 0.497, 0.6061], ["Si", 0.165, 0.8289, 0.6083], ["Si", 0.9938, 0.9942, 0.6076], ["Si", 0.1618, 0.3304, 0.6075], ["Si", 0.3321, 0.6648, 0.6073], ["Si", 0.329, 0.1638, 0.6076], ["Si", 0.4961, 0.4991, 0.6072], ["Si", 0.6617, 0.8283, 0.6065], ["Si", 0.4996, 0.9972, 0.6072], ["Si", 0.663, 0.3305, 0.6056], ["Si", 0.8293, 0.6651, 0.6079], ["Si", 0.8288, 0.1635, 0.6053], ["C", 0.1649, 0.6638, 0.5937], ["C", 0.3316, 0.9971, 0.5942], ["C", 0.1616, 0.1629, 0.5939], ["C", 0.3294, 0.4974, 0.5934], ["C", 0.4974, 0.8309, 0.593], ["C", 0.4963, 0.3317, 0.5936], ["C", 0.664, 0.6639, 0.593], ["C", 0.8292, 0.9962, 0.5933], ["C", 0.6631, 0.164, 0.5923], ["C", 0.8307, 0.4992, 0.5932], ["C", 0.9984, 0.8301, 0.594], ["C", 0.9967, 0.3305, 0.5927], ["Si", 0.1666, 0.6663, 0.5515], ["Si", 0.333, 0.9994, 0.5518], ["Si", 0.1656, 0.1659, 0.5517], ["Si", 0.3326, 0.4995, 0.5515], ["Si", 0.4995, 0.8329, 0.5512], ["Si", 0.4992, 0.3332, 0.5515], ["Si", 0.6662, 0.6661, 0.5513], ["Si", 0.8327, 0.9992, 0.5513], ["Si", 0.6657, 0.1659, 0.5509], ["Si", 0.8329, 0.5004, 0.5513], ["Si", 1.0, 0.8328, 0.5518], ["Si", 0.9997, 0.3329, 0.5511], ["C", 0.1667, 0.5, 0.5374], ["C", 0.3333, 0.8333, 0.5374], ["C", 0.1667, 1.0, 0.5374], ["C", 0.3333, 0.3333, 0.5374], ["C", 0.5, 0.6667, 0.5374], ["C", 0.5, 0.1667, 0.5374], ["C", 0.6667, 0.5, 0.5374], ["C", 0.8333, 0.8333, 0.5374], ["C", 0.6667, 1.0, 0.5374], ["C", 0.8333, 0.3333, 0.5374], ["C", 0.0, 0.6667, 0.5374], ["C", 0.0, 0.1667, 0.5374], ["Si", 0.1667, 0.5, 0.4955], ["Si", 0.3333, 0.8333, 0.4955], ["Si", 0.1667, 1.0, 0.4955], ["Si", 0.3333, 0.3333, 0.4955], ["Si", 0.5, 0.6667, 0.4955], ["Si", 0.5, 0.1667, 0.4955], ["Si", 0.6667, 0.5, 0.4955], ["Si", 0.8333, 0.8333, 0.4955], ["Si", 0.6667, 1.0, 0.4955], ["Si", 0.8333, 0.3333, 0.4955], ["Si", 0.0, 0.6667, 0.4955], ["Si", 0.0, 0.1667, 0.4955], ["C", 0.1667, 0.6667, 0.4815], ["C", 0.3333, 0.0, 0.4815], ["C", 0.1667, 0.1667, 0.4815], ["C", 0.3333, 0.5, 0.4815], ["C", 0.5, 0.8333, 0.4815], ["C", 0.5, 0.3333, 0.4815], ["C", 0.6667, 0.6667, 0.4815], ["C", 0.8333, 0.0, 0.4815], ["C", 0.6667, 0.1667, 0.4815], ["C", 0.8333, 0.5, 0.4815], ["C", 0.0, 0.8333, 0.4815], ["C", 0.0, 0.3333, 0.4815], ["Si", 0.1667, 0.6667, 0.4397], ["Si", 0.3333, 0.0, 0.4397], ["Si", 0.1667, 0.1667, 0.4397], ["Si", 0.3333, 0.5, 0.4397], ["Si", 0.5, 0.8333, 0.4397], ["Si", 0.5, 0.3333, 0.4397], ["Si", 0.6667, 0.6667, 0.4397], ["Si", 0.8333, 0.0, 0.4397], ["Si", 0.6667, 0.1667, 0.4397], ["Si", 0.8333, 0.5, 0.4397], ["Si", 0.0, 0.8333, 0.4397], ["Si", 0.0, 0.3333, 0.4397], ["C", 1.0, 0.5, 0.4259], ["C", 0.1667, 0.8333, 0.4259], ["C", 0.0, 0.0, 0.4259], ["C", 0.1667, 0.3333, 0.4259], ["C", 0.3333, 0.6667, 0.4259], ["C", 0.3333, 0.1667, 0.4259], ["C", 0.5, 0.5, 0.4259], ["C", 0.6667, 0.8333, 0.4259], ["C", 0.5, 1.0, 0.4259], ["C", 0.6667, 0.3333, 0.4259], ["C", 0.8333, 0.6667, 0.4259], ["C", 0.8333, 0.1667, 0.4259], ["Si", 1.0, 0.5, 0.3839], ["Si", 0.1667, 0.8333, 0.3839], ["Si", 0.0, 0.0, 0.3839], ["Si", 0.1667, 0.3333, 0.3839], ["Si", 0.3333, 0.6667, 0.3839], ["Si", 0.3333, 0.1667, 0.3839], ["Si", 0.5, 0.5, 0.3839], ["Si", 0.6667, 0.8333, 0.3839], ["Si", 0.5, 1.0, 0.3839], ["Si", 0.6667, 0.3333, 0.3839], ["Si", 0.8333, 0.6667, 0.3839], ["Si", 0.8333, 0.1667, 0.3839], ["C", 0.1667, 0.6667, 0.37], ["C", 0.3333, 0.0, 0.37], ["C", 0.1667, 0.1667, 0.37], ["C", 0.3333, 0.5, 0.37], ["C", 0.5, 0.8333, 0.37], ["C", 0.5, 0.3333, 0.37], ["C", 0.6667, 0.6667, 0.37], ["C", 0.8333, 0.0, 0.37], ["C", 0.6667, 0.1667, 0.37], ["C", 0.8333, 0.5, 0.37], ["C", 0.0, 0.8333, 0.37], ["C", 0.0, 0.3333, 0.37], ["H", 0.1667, 0.6667, 0.3463], ["H", 0.3333, 0.0, 0.3463], ["H", 0.1667, 0.1667, 0.3463], ["H", 0.3333, 0.5, 0.3463], ["H", 0.5, 0.8333, 0.3463], ["H", 0.5, 0.3333, 0.3463], ["H", 0.6667, 0.6667, 0.3463], ["H", 0.8333, 0.0, 0.3463], ["H", 0.6667, 0.1667, 0.3463], ["H", 0.8333, 0.5, 0.3463], ["H", 0.0, 0.8333, 0.3463], ["H", 0.0, 0.3333, 0.3463], ["Si", 0.0017, 0.5034, 0.9994], ["Si", 0.1705, 0.8351, 0.0005], ["Si", 0.0011, 0.0024, 0.0016], ["Si", 0.1693, 0.3368, 0.9982], ["Si", 0.3341, 0.6665, 0.0005], ["Si", 0.336, 0.1681, 0.0001], ["Si", 0.5035, 0.5062, 0.0006], ["Si", 0.6715, 0.8385, 0.0003], ["Si", 0.5048, 0.0037, 0.9989], ["Si", 0.6698, 0.337, 0.9999], ["Si", 0.8361, 0.666, 0.9994], ["Si", 0.8374, 0.1673, 0.0003], ["C", 0.168, 0.6672, 0.014], ["C", 0.3377, 0.0023, 0.0138], ["C", 0.1692, 0.1697, 0.0136], ["C", 0.3351, 0.5009, 0.014], ["C", 0.5024, 0.8351, 0.0134], ["C", 0.5031, 0.337, 0.0135], ["C", 0.6713, 0.6712, 0.0135], ["C", 0.8352, 0.0023, 0.0148], ["C", 0.6707, 0.1701, 0.0132], ["C", 0.8356, 0.5011, 0.014], ["C", 0.0016, 0.8343, 0.0137], ["C", 0.0023, 0.3359, 0.0129], ["Si", 0.1667, 0.6666, 0.0557], ["Si", 0.3343, 0.0003, 0.0555], ["Si", 0.1673, 0.1678, 0.0555], ["Si", 0.3332, 0.4997, 0.0556], ["Si", 0.5002, 0.8337, 0.0554], ["Si", 0.5004, 0.3339, 0.0555], ["Si", 0.6676, 0.6677, 0.0556], ["Si", 0.8334, 0.0003, 0.0562], ["Si", 0.6674, 0.1674, 0.0554], ["Si", 0.8337, 0.5001, 0.0557], ["Si", 1.0, 0.8332, 0.0556], ["Si", 0.0004, 0.334, 0.0552], ["C", 0.1667, 0.5, 0.0696], ["C", 0.3333, 0.8333, 0.0696], ["C", 0.1667, 1.0, 0.0696], ["C", 0.3333, 0.3333, 0.0696], ["C", 0.5, 0.6667, 0.0696], ["C", 0.5, 0.1667, 0.0696], ["C", 0.6667, 0.5, 0.0696], ["C", 0.8333, 0.8333, 0.0696], ["C", 0.6667, 1.0, 0.0696], ["C", 0.8333, 0.3333, 0.0696], ["C", 0.0, 0.6667, 0.0696], ["C", 0.0, 0.1667, 0.0696], ["Si", 0.1667, 0.5, 0.1115], ["Si", 0.3333, 0.8333, 0.1115], ["Si", 0.1667, 1.0, 0.1115], ["Si", 0.3333, 0.3333, 0.1115], ["Si", 0.5, 0.6667, 0.1115], ["Si", 0.5, 0.1667, 0.1115], ["Si", 0.6667, 0.5, 0.1115], ["Si", 0.8333, 0.8333, 0.1115], ["Si", 0.6667, 1.0, 0.1115], ["Si", 0.8333, 0.3333, 0.1115], ["Si", 0.0, 0.6667, 0.1115], ["Si", 0.0, 0.1667, 0.1115], ["C", 0.1667, 0.6667, 0.1255], ["C", 0.3333, 0.0, 0.1255], ["C", 0.1667, 0.1667, 0.1255], ["C", 0.3333, 0.5, 0.1255], ["C", 0.5, 0.8333, 0.1255], ["C", 0.5, 0.3333, 0.1255], ["C", 0.6667, 0.6667, 0.1255], ["C", 0.8333, 0.0, 0.1255], ["C", 0.6667, 0.1667, 0.1255], ["C", 0.8333, 0.5, 0.1255], ["C", 0.0, 0.8333, 0.1255], ["C", 0.0, 0.3333, 0.1255], ["Si", 0.1667, 0.6667, 0.1673], ["Si", 0.3333, 0.0, 0.1673], ["Si", 0.1667, 0.1667, 0.1673], ["Si", 0.3333, 0.5, 0.1673], ["Si", 0.5, 0.8333, 0.1673], ["Si", 0.5, 0.3333, 0.1673], ["Si", 0.6667, 0.6667, 0.1673], ["Si", 0.8333, 0.0, 0.1673], ["Si", 0.6667, 0.1667, 0.1673], ["Si", 0.8333, 0.5, 0.1673], ["Si", 0.0, 0.8333, 0.1673], ["Si", 0.0, 0.3333, 0.1673], ["C", 1.0, 0.5, 0.1811], ["C", 0.1667, 0.8333, 0.1811], ["C", 0.0, 0.0, 0.1811], ["C", 0.1667, 0.3333, 0.1811], ["C", 0.3333, 0.6667, 0.1811], ["C", 0.3333, 0.1667, 0.1811], ["C", 0.5, 0.5, 0.1811], ["C", 0.6667, 0.8333, 0.1811], ["C", 0.5, 1.0, 0.1811], ["C", 0.6667, 0.3333, 0.1811], ["C", 0.8333, 0.6667, 0.1811], ["C", 0.8333, 0.1667, 0.1811], ["Si", 1.0, 0.5, 0.2231], ["Si", 0.1667, 0.8333, 0.2231], ["Si", 0.0, 0.0, 0.2231], ["Si", 0.1667, 0.3333, 0.2231], ["Si", 0.3333, 0.6667, 0.2231], ["Si", 0.3333, 0.1667, 0.2231], ["Si", 0.5, 0.5, 0.2231], ["Si", 0.6667, 0.8333, 0.2231], ["Si", 0.5, 1.0, 0.2231], ["Si", 0.6667, 0.3333, 0.2231], ["Si", 0.8333, 0.6667, 0.2231], ["Si", 0.8333, 0.1667, 0.2231], ["C", 0.1667, 0.6667, 0.2371], ["C", 0.3333, 0.0, 0.2371], ["C", 0.1667, 0.1667, 0.2371], ["C", 0.3333, 0.5, 0.2371], ["C", 0.5, 0.8333, 0.2371], ["C", 0.5, 0.3333, 0.2371], ["C", 0.6667, 0.6667, 0.2371], ["C", 0.8333, 0.0, 0.2371], ["C", 0.6667, 0.1667, 0.2371], ["C", 0.8333, 0.5, 0.2371], ["C", 0.0, 0.8333, 0.2371], ["C", 0.0, 0.3333, 0.2371], ["H", 0.1667, 0.6667, 0.2608], ["H", 0.3333, 0.0, 0.2608], ["H", 0.1667, 0.1667, 0.2608], ["H", 0.3333, 0.5, 0.2608], ["H", 0.5, 0.8333, 0.2608], ["H", 0.5, 0.3333, 0.2608], ["H", 0.6667, 0.6667, 0.2608], ["H", 0.8333, 0.0, 0.2608], ["H", 0.6667, 0.1667, 0.2608], ["H", 0.8333, 0.5, 0.2608], ["H", 0.0, 0.8333, 0.2608], ["H", 0.0, 0.3333, 0.2608], ["Mg", 0.9828, 0.5271, 0.7612], ["Al", 0.4715, 0.9524, 0.889], ["O", 0.6469, 0.6687, 0.6893], ["O", 0.6468, 0.0781, 0.9018], ["O", 0.9385, 0.1556, 0.9105], ["O", 0.4887, 0.6394, 0.7445], ["O", 0.4957, 0.8299, 0.6879], ["O", 0.1472, 0.1489, 0.8583], ["O", 0.8779, 0.5246, 0.7998], ["O", 0.5051, 0.8292, 0.8675], ["O", 0.1492, 0.5025, 0.7551], ["O", 0.3567, 0.8187, 0.9133], ["O", 0.6763, 0.6016, 0.7883], ["Mg", 0.3158, 0.3226, 0.6698], ["Mg", 0.4959, 0.3424, 0.9459], ["O", 0.9633, 0.8588, 0.8055], ["O", 0.6698, 0.3402, 0.9627], ["Mg", 0.0183, 0.3482, 0.9343], ["Mg", 0.1823, 0.6942, 0.939], ["Mg", 0.9949, 0.6543, 0.6742], ["Mg", 0.6909, 0.1832, 0.9414], ["O", 0.1546, 0.3296, 0.6439], ["Al", 0.8098, 0.3169, 0.7123], ["O", 0.7453, 0.9197, 0.807], ["Al", 0.4878, 0.5597, 0.7804], ["O", 0.7959, 0.9747, 0.6868], ["O", 0.5098, 0.9959, 0.6441], ["Mg", 0.2948, 0.307, 0.8346], ["O", 0.17, 0.3494, 0.9622], ["O", 0.1667, 0.8207, 0.6449], ["Al", 0.8681, 0.6864, 0.7893], ["O", 0.4215, 0.0979, 0.7534], ["Al", 0.3595, 0.6507, 0.8859], ["Mg", 0.9824, 0.1562, 0.6696], ["Mg", 0.287, 0.5549, 0.8271], ["Mg", 0.155, 0.4881, 0.6709], ["Al", 0.1276, 0.372, 0.782], ["O", 0.8404, 0.363, 0.9172], ["O", 0.4825, 0.3275, 0.6933], ["Mg", 0.6583, 0.4903, 0.67], ["O", 0.062, 0.4245, 0.8143], ["O", 0.9983, 0.5111, 0.9624], ["O", 0.8115, 0.2721, 0.8543], ["Al", 0.8584, 0.5258, 0.9371], ["O", 0.583, 0.2391, 0.7949], ["O", 0.5073, 0.6707, 0.9129], ["O", 0.3444, 0.5138, 0.6913], ["Al", 0.8154, 0.143, 0.8802], ["O", 0.8265, 0.8728, 0.9155], ["O", 0.3382, 0.1678, 0.964], ["Mg", 0.656, 0.8433, 0.7278], ["O", 0.4143, 0.3756, 0.9106], ["O", 0.9781, 0.9813, 0.6442], ["Mg", 0.0473, 0.115, 0.7308], ["O", 0.9571, 0.3196, 0.6903], ["Al", 0.9958, 0.0157, 0.8861], ["O", 0.6684, 0.3267, 0.6422], ["Al", 0.6517, 0.9969, 0.671], ["O", 0.3116, 0.1497, 0.8124], ["O", 0.9878, 0.4861, 0.6428], ["Mg", 0.4954, 0.8266, 0.9441], ["O", 0.3331, 0.6649, 0.9642], ["Mg", 0.687, 0.421, 0.7736], ["Mg", 0.6686, 0.8196, 0.8858], ["Al", 0.8727, 0.6788, 0.8831], ["O", 0.3906, 0.0135, 0.8633], ["O", 0.3397, 0.6699, 0.6441], ["O", 0.7982, 0.3548, 0.7483], ["Mg", 0.2999, 0.6138, 0.7258], ["Mg", 0.4945, 0.1712, 0.8348], ["O", 0.8225, 0.6676, 0.6446], ["Al", 0.8669, 0.0145, 0.9419], ["O", 0.5263, 0.0103, 0.9629], ["O", 0.962, 0.8149, 0.6918], ["O", 0.6776, 0.1692, 0.6884], ["O", 0.3263, 0.1642, 0.6436], ["Al", 0.9742, 0.8385, 0.7317], ["O", 0.493, 0.5062, 0.6437], ["Al", 0.5467, 0.0746, 0.7736], ["Mg", 0.7312, 0.3744, 0.8814], ["Mg", 0.3152, 0.0971, 0.72], ["O", 0.8415, 0.1557, 0.963], ["O", 0.8265, 0.6464, 0.9632], ["O", 0.0379, 0.1951, 0.769], ["Mg", 0.8095, 0.8358, 0.8368], ["O", 0.1936, 0.5275, 0.9102], ["Mg", 0.3745, 0.8467, 0.8385], ["Al", 0.5788, 0.8702, 0.7938], ["O", 0.6544, 0.8194, 0.6432], ["Al", 0.8289, 0.3289, 0.6609], ["O", 0.9022, 0.545, 0.86], ["O", 0.9379, 0.6856, 0.7531], ["Al", 0.5318, 0.4941, 0.8802], ["O", 0.8561, 0.9038, 0.7421], ["O", 0.8218, 0.167, 0.6421], ["O", 0.3819, 0.5064, 0.8614], ["Al", 0.9134, 0.4346, 0.8301], ["O", 0.8315, 0.9977, 0.8653], ["O", 0.9777, 0.8537, 0.8654], ["Mg", 0.1495, 0.9894, 0.6691], ["O", 0.3026, 0.4177, 0.7983], ["O", 0.1729, 0.8376, 0.9647], ["O", 0.9962, 0.0052, 0.9653], ["Al", 0.8127, 0.8202, 0.6704], ["Al", 0.4905, 0.662, 0.6682], ["O", 0.7222, 0.5348, 0.9098], ["O", 0.1342, 0.9956, 0.7401], ["Al", 0.4084, 0.2148, 0.7793], ["Mg", 0.3391, 0.4944, 0.9374], ["O", 0.5092, 0.5156, 0.9641], ["Mg", 0.0734, 0.5793, 0.884], ["O", 0.53, 0.3347, 0.8625], ["O", 0.2357, 0.6593, 0.856], ["O", 0.4557, 0.6902, 0.802], ["Mg", 0.9079, 0.9942, 0.7818], ["O", 0.9993, 0.6659, 0.9125], ["O", 0.6841, 0.8521, 0.9631], ["O", 0.1403, 0.047, 0.9097], ["O", 0.1858, 0.6691, 0.6927], ["O", 0.3286, 0.9875, 0.6876], ["Mg", 0.3014, 0.1914, 0.8893], ["Mg", 0.6868, 0.6821, 0.9389], ["Mg", 0.1627, 0.9971, 0.947], ["Mg", 0.1265, 0.9855, 0.8335], ["O", 0.8197, 0.4591, 0.6881], ["O", 0.487, 0.9654, 0.8063], ["O", 0.6081, 0.9617, 0.758], ["O", 0.1487, 0.1599, 0.6922], ["Mg", 0.4897, 0.4845, 0.7198], ["Al", 0.3239, 0.8276, 0.6736], ["O", 0.4721, 0.3827, 0.7606], ["Mg", 0.4948, 0.1675, 0.6694], ["O", 0.6968, 0.6645, 0.8662]]}, "definitions": "The barrier for holes is the channel's valence edge less the insulator's, and that for electrons is the insulator's conduction edge less the channel's. By our own rule, the glass's valence edge passes over one filled level for every 20 anions, which in oxides usually puts it 0.2 to 0.7 eV under the highest, and with nitrogen can put it further. Its conduction edge passes over up to as many empty levels that are spread over fewer than ten atoms.", "run_times": ["r²SCAN and HSE06 on the channel's crystal (8 atoms): 8 s on 16 vCPUs (Intel Xeon).", "melt, quench and vibrations of the glass with PET-MAD, 6 runs (132 atoms): 1,480 to 3,333 s each on 4 vCPUs (AMD EPYC, Intel Xeon).", "r²SCAN relaxation of the glass in the DFT code, 6 runs (132 atoms): 103 to 296 s each on 16 vCPUs (AMD EPYC).", "levels of the glass in the DFT code, once with HSE06 and twice with dielectric-dependent PBE0, 6 runs (132 atoms): 271 to 443 s each on 16 vCPUs (AMD EPYC).", "melt and quench of the insulator on the channel with PET-MAD, 10 runs (301 atoms): 919 to 1,281 s each on 16 vCPUs (AMD EPYC, Intel Xeon).", "r²SCAN relaxation of the stack in the DFT code, 10 runs (397 atoms): 138 to 260 s each on 16 vCPUs (AMD EPYC, Intel Xeon)."]}